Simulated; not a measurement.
{"conductor": "Cu (fcc)", "boundary": "Σ25 (534)[11-2] symmetric tilt boundary", "disorientation_deg": 51.7, "series": ["The resistance of grain boundaries in Cu (fcc): symmetric tilt about [11-2]", "The resistance of the Σ25 (534)[11-2] symmetric tilt boundary in cubic conductors"], "method": "Landauer transmission at zero bias between two semi-infinite perfect crystals, from plane-wave PAW DFT in our DFT code, in r²SCAN, PBEsol and LAK (the meta-GGA of Lebeda, Aschebrock and Kümmel), all on one structure. The junction's potential comes from a slab of 190 atoms, with about 15 Å or more of each crystal, k-points that span 38 Å or more, a Gaussian smearing of 0.1 eV and no search for lower electronic states. The program then solved that slab again with Fermi–Dirac occupations at 300 K, on k-points that it chose for an error of 1% in the resistance (114 inequivalent ones in r²SCAN, where the table of runs counts the first run's). Each crystal's potential comes from a bulk run of its own. The plane waves fade out smoothly around 450 eV in r²SCAN, 360 eV in PBEsol and 570 eV in LAK. The conductance per area, G, is averaged over the electrons' energies at 300 K, with the atoms at rest, and is summed over 674 inequivalent k-points in r²SCAN, which the program refined. With G₁ and G₂ the perfect crystals' ballistic conductances, the specific resistance is 1/G − (1/G₁ + 1/G₂)/2, a formula that takes the arriving electrons' directions to be randomised. 1 fΩ m² is 10⁻¹⁵ Ω m².", "structure_found_by": "The clean boundary is flat, ordered and at 0 K. 602 trials on interatomic potentials, ranked by the learned potential PET-MAD, proposed its forms. r²SCAN relaxed the best in a periodic bicrystal, whose boundaries are about 12 Å apart, and this is the lowest that ended soundly, or the simplest that ties with it. It was then set between two perfect crystals at r²SCAN's lattice, which were held at the offset of that bicrystal's grains, and r²SCAN relaxed the 18 Å between them again, in a slab with about 7 Å or more of each.", "tests": "On 15 ordered grain boundaries in 11 conductors, 25 Å of each crystal in the slab changed the resistance by at most 0.5%. Relaxing a region about 10 Å thicker around each of those boundaries changed its resistance by at most 2%. As a second code, SIESTA with TBtrans repeated 200 of our smaller ordered boundaries in PBEsol, on the same structures and by the same formula. Of those, 95 had a guest, and 183 were drawn at random. It gave no result on 2 more. Our DFT code's whole resistance differed from SIESTA's by a median 1.3%, and by at most 20%.", "lab_check": "This method missed its lab check. As a share of what measured polycrystals show for each boundary crossed, which is itself uncertain by up to twofold, the median resistance of clean coincidence boundaries was about 90% in Al, 20% in Cu and 20% in Ni. Against less certain measurements it was about 50% in Au and 80% in Mo. Aluminium's coherent twin resisted 9 times as much as in its one measurement, in each of two programs. Earlier studies by this method missed too, as real boundaries in bulk metals resisted more than the calculated ones.", "results": {"r²SCAN": {"specific_resistance_fOhm_m2": 0.223, "conductance_per_fOhm_m2": 0.8968, "perfect_crystal's_ballistic_conductance_per_fOhm_m2": 1.12, "percent_of_channels_reflected": 20.0, "program's_estimate_of_the_k_sum's_error_in_the_conductance_percent": 0.5}, "PBEsol": {"specific_resistance_fOhm_m2": 0.222, "conductance_per_fOhm_m2": 0.898, "perfect_crystal's_ballistic_conductance_per_fOhm_m2": 1.12, "percent_of_channels_reflected": 19.9, "program's_estimate_of_the_k_sum's_error_in_the_conductance_percent": 0.5}, "LAK": {"specific_resistance_fOhm_m2": 0.23, "conductance_per_fOhm_m2": 0.8903, "perfect_crystal's_ballistic_conductance_per_fOhm_m2": 1.12, "percent_of_channels_reflected": 20.5, "program's_estimate_of_the_k_sum's_error_in_the_conductance_percent": 0.5}}, "range_across_methods_as_percent_of_their_mean": 3.7, "resistivity_that_one_such_boundary_across_a_line_every_10_nm_would_add_uOhm_cm": {"r²SCAN": 2.23, "PBEsol": 2.22, "LAK": 2.3}, "the_boundary": {"about": "In r²SCAN, for the clean boundary in the periodic bicrystal. A bond joins atoms within 3.05 Å. An atom is disturbed if its neighbours lie, as a root mean square, over a tenth of the shortest bond from their places in either grain.", "lattice_constants_A": [3.576, 3.576, 3.576], "energy_J_m2": 0.879, "excess_volume_A3_per_A2": 0.25, "repeat's_area_A2": 45.2, "the_boundary's_plane_is": "a glide plane", "disturbed_atoms_per_nm2": 39.8, "net_bonds_missing_per_nm2": 17.7, "shortest_distances_A": {"bicrystal": {"Cu–Cu": 2.35}, "bulk": {"Cu–Cu": 2.53}}}, "its_electrons": {"method": "r²SCAN", "percent_reflected_at_0.15_eV_below_the_Fermi_level_at_it_and_0.15_eV_above": [20, 20, 21], "least_and_most_Bader_charge_e": {"between_the_crystals": {"Cu": [-0.07, 0.05]}, "in_the_lower_crystal": {"Cu": 0.0}}}, "structure": {"repeat_in_the_plane_A": [[4.3793, 0.0, 0.0], [1.4598, 10.322, 0.0]], "lower_crystal": {"fills_the_heights_below_A": 2.904, "vectors_A": [[4.3793, 0.0, 0.0], [1.4598, 10.322, 0.0], [-2.1896, -1.2386, 0.2528]], "atoms_A": [["Cu", 2.19, 7.742, 6.065]]}, "atoms_between_A": [["Cu", 3.647, 1.958, 3.031], ["Cu", 1.457, 0.719, 3.284], ["Cu", 5.106, 9.802, 3.536], ["Cu", 2.918, 8.564, 3.788], ["Cu", 5.111, 7.327, 4.047], ["Cu", 2.922, 6.09, 4.303], ["Cu", 0.731, 4.853, 4.551], ["Cu", 2.919, 3.613, 4.8], ["Cu", 0.731, 2.377, 5.043], ["Cu", 2.917, 1.132, 5.302], ["Cu", 2.185, 10.212, 5.555], ["Cu", 4.374, 8.973, 5.816], ["Cu", 2.194, 7.738, 6.075], ["Cu", 4.386, 6.507, 6.332], ["Cu", 2.189, 5.264, 6.581], ["Cu", 4.375, 4.025, 6.822], ["Cu", 2.189, 2.782, 7.078], ["Cu", 4.388, 1.554, 7.306], ["Cu", 2.18, 0.305, 7.569], ["Cu", 1.446, 9.377, 7.827], ["Cu", 3.651, 8.142, 8.125], ["Cu", 1.478, 6.923, 8.369], ["Cu", 3.646, 5.686, 8.592], ["Cu", 1.44, 4.422, 8.84], ["Cu", 3.64, 3.183, 9.1], ["Cu", 1.486, 1.953, 9.376], ["Cu", 3.668, 0.751, 9.523], ["Cu", 2.876, 9.778, 9.82], ["Cu", 5.116, 8.542, 10.163], ["Cu", 2.917, 7.368, 10.516], ["Cu", 5.091, 6.103, 10.588], ["Cu", 2.923, 4.817, 10.796], ["Cu", 0.665, 3.538, 11.119], ["Cu", 0.703, 1.118, 11.595], ["Cu", 4.367, 10.3, 11.608], ["Cu", 2.86, 2.454, 11.634], ["Cu", 1.4, 7.615, 12.624], ["Cu", 1.447, 5.139, 12.65], ["Cu", 3.622, 6.279, 12.664], ["Cu", 3.584, 8.699, 13.14], ["Cu", 1.463, 9.978, 13.462], ["Cu", 2.172, 0.942, 13.671], ["Cu", 4.377, 2.207, 13.743], ["Cu", 2.196, 3.381, 14.096], ["Cu", 4.336, 4.617, 14.438], ["Cu", 2.208, 5.912, 14.736], ["Cu", 4.406, 7.114, 14.882], ["Cu", 2.18, 8.344, 15.158], ["Cu", 4.36, 9.583, 15.419], ["Cu", 0.727, 0.525, 15.667], ["Cu", 2.938, 1.762, 15.89], ["Cu", 0.731, 2.981, 16.134], ["Cu", 2.906, 4.216, 16.432], ["Cu", 5.099, 5.466, 16.69], ["Cu", 2.928, 6.716, 16.953], ["Cu", 5.109, 7.943, 17.181], ["Cu", 2.915, 9.186, 17.436], ["Cu", 3.648, 0.103, 17.677], ["Cu", 1.467, 1.346, 17.926], ["Cu", 3.654, 2.577, 18.184], ["Cu", 1.455, 3.812, 18.443], ["Cu", 3.645, 5.051, 18.704], ["Cu", 1.457, 6.293, 18.956], ["Cu", 3.65, 7.538, 19.215], ["Cu", 1.459, 8.774, 19.459], ["Cu", 3.65, 10.014, 19.707], ["Cu", 4.382, 0.929, 19.956], ["Cu", 2.191, 2.166, 20.212], ["Cu", 4.378, 3.402, 20.471], ["Cu", 2.186, 4.641, 20.723], ["Cu", 4.376, 5.88, 20.975], ["Cu", 2.187, 7.119, 21.228]], "upper_crystal": {"fills_the_heights_above_A": 21.355, "vectors_A": [[-4.3793, 0.0, 0.0], [-1.4598, -10.322, 0.0], [2.1896, 1.2386, 0.2528]], "atoms_A": [["Cu", 3.649, 2.581, 18.194]]}}, "run_times": ["r²SCAN relaxation between two leads, in our DFT code (128 atoms): 15 s on one H200.", "r²SCAN transmission in our DFT code (190 atoms): 465 s on one H200.", "PBEsol transmission in our DFT code (190 atoms): 320 s on one H200.", "LAK transmission in our DFT code (190 atoms): 1,062 s on one H200."]}